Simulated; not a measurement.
{"formula": "Hf2ZrCu4Si4", "space_group": "Immm", "property": "optical response and colour of a metal", "method": {"name": "r²SCAN", "program": "dft", "known_error": "In our tests on 21 metals, its reflectance near 633 nm missed the measured one by 4 percentage points in the median, but by 19 to 28 in copper, TiN and AuAl₂, and in an earlier test by 38 in VN."}, "notes": ["The spectrum is that of independent particles, without local fields or spin–orbit coupling. The free electrons' damping isn't calculated, but taken as 0.1 eV. The transitions between bands are smeared by 0.1 eV, and their lifetimes, which would smooth peaks and dips, are left out.", "A reflectance is a flat surface's at normal incidence, and the colour is that of its mirror reflection in daylight. They and ε are means over polarisations. The film is free-standing and has that mean ε, and the sunlight is AM1.5G. The sphere is far smaller than the wavelength, and a value for a range is a mean over photon energy. The dip is the lowest clear local minimum from 390 to 750 nm, and its place is only rough.", "r²SCAN puts the filled d bands of Cu too high, so any transitions from them begin too low, in a true metal by some tenths of an eV.", "The lowest plasmon is taken as the first energy at which ε₁ rises through zero with an ε₂ under 2, or under 5 if that zero is sharp. The strongest peak of energy loss can lie far higher. Over 8 eV ε₁ often grazes zero, so the plasmon can be many eV wide, and another zero could have counted. Its energy hasn't been tested against measurement."], "values": {"unscreened_plasma_energy_of_free_electrons_eV": 3.6, "least_unscreened_plasma_energy_over_polarisations_eV": 3.34, "polarisation_of_plasmon_and_onset": "along b", "lowest_plasmon_eV": 17.92, "interband_onset_eV": null, "reflectance_percent": {"450 nm": 53, "550 nm": 50, "633 nm": 48, "650 nm": 47}, "permittivity_at_633_nm": {"ε1": 12, "ε2": 19}, "dip_in_reflectance": {"wavelength_nm": 720, "reflectance_percent": 46}, "interband_ε2": {"0.5 eV": 39, "0.75 eV": 23, "1 eV": 20, "1.25 eV": 20, "1.5 eV": 17, "2 eV": 19, "3 eV": 18, "5 eV": 12}, "colour_CIELAB": {"L*": 76, "a*": -1, "b*": -3, "C*": 3}, "sunlight_absorbed_by_an_opaque_piece_percent": 49, "daylight_through_a_10_nm_film_percent": 20, "width_of_hyperbolic_range_eV": 0.0, "absorption_of_a_small_sphere_in_water_um2_per_um3": {"400 to 700 nm": 10, "700 to 1350 nm": 5.4}, "mean_interband_ε2_from_800_to_2500_nm": 22}, "structure": {"cell": {"a": 3.9, "b": 6.353, "c": 12.98}, "sites": [["Hf", "4i", 0, 0, 0.3755], ["Zr", "2b", 0, 0.5, 0.5], ["Cu", "8l", 0, 0.1928, 0.1701], ["Si", "4g", 0, 0.3101, 0], ["Si", "4j", 0.5, 0, 0.2165]], "relaxed_in": "r²SCAN", "starting_structure": "a calculated one from the Open Quantum Materials Database"}, "ground_state": {"method": "r²SCAN", "program": "dft", "energy_above_hull_meV_per_atom": 4, "magnetic_order": "none"}, "notes_on_the_results": {"notes": ["The free electrons' plasma energy is 3.60 eV (3.4 along a, 4.0 along b and 3.3 along c). The plasmon is given for light polarised along b, where the crystal conducts best. That polarisation's ε₁ first rises through zero at 0.95 eV, but with an ε₂ of 21 that is too damped to count as a plasmon. The lowest zero that is sharp, or has little loss, is the plasmon at 17.92 eV.", "Up to 8 eV, the mean ε₂ of the transitions between bands has a local peak of 23 at 2.5 eV. For light polarised along b, the ε₂ of the transitions between bands is already over 1 at 0.3 eV, the lowest energy that is looked at, so no onset is given. A clear window, in which it stays under 1 just above the plasmon, is looked for only where the plasmon lies under 5 eV.", "At 633 nm, depending on the polarisation, it reflects 49% along a, 45% along b and 49% along c, a contrast of 4 points.", "The absorption of a small sphere of it in water has no strong, clear peak between 0.5 and 5 eV, but rises to 43 μm² per μm³ by 5 eV. The sphere's plasmon needs ε₁ near −3.5 and a small ε₂.", "From 4.15 eV to 5.45 eV, ε₁ is negative for one polarisation and positive for another, and that is the widest of several such stretches. But to count as hyperbolic it has to be larger in size than ε₂ in both, and no such range is 0.05 eV wide. Within that stretch it comes nearest at 4.90 eV, where ε is −1.9 + 13i along a, 1.6 + 11i along b and −1.4 + 12i along c."]}, "run_times": {"this_property": ["r²SCAN single point with independent-particle optics (11 atoms, 432 k-points, 144 bands, k·p interpolation between the k-points): 2.9 min on 4 vCPUs (AMD EPYC)."]}}